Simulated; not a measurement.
{"material": "amorphous La₀.₈Sc₀.₂O₁.₀₉N₀.₂₇ on GaN", "family": "amorphous insulators on GaN and silicon carbide", "design": {"channel": "GaN", "host": "La", "guest": "Sc", "share": 0.2, "nitrogen": 0.2}, "what": "one periodic stack of amorphous La₀.₈Sc₀.₂O₁.₀₉N₀.₂₇ and GaN(0001), with two interfaces", "formula": "Ga120La33Sc8H18N133O51", "method": "Quenched from the melt with the learned potential PET-MAD, and partly relaxed in r²SCAN with the channel's inner planes held. The barriers use this stack's line-up, HSE06 edges for the channel, and dielectric-dependent PBE0 edges for the vibrating glass. The channel is two mirrored halves, whose backs are capped with hydrogen and face each other across a gap.", "check_against_measurements": {"summary": "Barriers for holes were compared with 18 photoemission values from three groups, mostly of simple oxides on GaN. A change of insulator within one group's values was 0.63 eV off, against 1.03 eV for predicting no change, but among the metal oxides alone it was hardly better than predicting no change. Barriers for electrons failed the same check (1.6 eV off, no better than no change), and oxynitrides, the interface's own dipole and the other properties are unchecked.", "properties": {"barrier for holes": {"bar": "missed, with an error in a change of 0.63 eV, where 0.5 was allowed and predicting no change gives 1.03", "least_change_taken_as_resolved": "0.65 eV"}}, "failed": {"barrier for electrons": "an error in a change of 1.63 eV, against a bar of 0.50 and 1.60 for predicting no change"}}, "known_limit": "Against 12 measured cases on GaN and SiC, ten of this method's conduction edges were within about 0.8 eV, as often high as low. MgO's was about 3 eV too low, and that of an oxide of Al and Ti 1.5 eV too high. So a change in the barrier for electrons between insulators was no better than predicting none.", "caveats": ["By our own rule, a cell is partly crystallised if its cations' strongest Bragg peak is over half a perfect crystal's. Glassy ones have 0.15 to 0.4 of it, and some lie between.", "The hybrid's gaps of these glasses can miss those of real films by about 2 eV either way. Silica's is 9.9 eV against a measured 8.9 (Afanas'ev and Stesmans, 2000), and MgO's barriers on GaN are 2.3 eV for holes and 0.1 for electrons, against a measured 1.2 and 2.8 (Supardan and colleagues, 2019)."], "against_photoemission": "This very pair wasn't compared. In the check's La₂O₃ on GaN, the barrier for holes is 0.97 eV below one group's measured value. Nitrogen moves the valence edge, and this design may miss by another amount.", "quench_ps": 13.8, "partly_crystallised": false, "strongest_bragg_peak_of_the_cations": 0.236, "barriers_ev": {"electrons": 0.487, "holes": -0.002}, "r2scan_gap_at_one_k_point_ev": 1.194, "largest_force_left_ev_angstrom": 0.363, "structure_from_learned_potential": {"lattice_angstrom": [[9.567, 5.524, 0.0], [-9.567, 5.524, 0.0], [0.0, 0.0, 48.669]], "sites_fractional": [["Ga", 0.0001, 0.4982, 0.5792], ["Ga", 0.1782, 0.829, 0.5775], ["Ga", 0.9955, 0.0079, 0.5751], ["Ga", 0.1716, 0.3337, 0.5766], ["Ga", 0.3416, 0.6686, 0.575], ["Ga", 0.3294, 0.1577, 0.5763], ["Ga", 0.5035, 0.509, 0.5674], ["Ga", 0.6628, 0.8532, 0.5758], ["Ga", 0.5173, 0.0031, 0.575], ["Ga", 0.6657, 0.3438, 0.5808], ["Ga", 0.8357, 0.6808, 0.5827], ["Ga", 0.812, 0.1486, 0.5761], ["N", 0.1672, 0.659, 0.5637], ["N", 0.3425, 0.9989, 0.564], ["N", 0.1691, 0.1679, 0.5628], ["N", 0.3312, 0.4986, 0.5613], ["N", 0.4961, 0.8335, 0.5599], ["N", 0.4966, 0.3355, 0.5641], ["N", 0.6699, 0.6803, 0.5648], ["N", 0.8323, 0.9999, 0.56], ["N", 0.6672, 0.183, 0.5623], ["N", 0.8357, 0.5097, 0.5664], ["N", 0.0088, 0.84, 0.566], ["N", 0.9936, 0.3246, 0.5667], ["Ga", 0.1661, 0.6654, 0.5235], ["Ga", 0.3344, 0.999, 0.5234], ["Ga", 0.1669, 0.1667, 0.5229], ["Ga", 0.3309, 0.4997, 0.5214], ["Ga", 0.4997, 0.8334, 0.5214], ["Ga", 0.5002, 0.3308, 0.5229], ["Ga", 0.6713, 0.6719, 0.523], ["Ga", 0.8336, 0.0003, 0.5215], ["Ga", 0.6669, 0.1694, 0.5229], ["Ga", 0.8335, 0.5013, 0.5252], ["Ga", 0.0012, 0.8338, 0.5247], ["Ga", 0.9983, 0.332, 0.5244], ["N", 0.0, 0.5, 0.51], ["N", 0.1667, 0.8333, 0.51], ["N", 0.0, 0.0, 0.51], ["N", 0.1667, 0.3333, 0.51], ["N", 0.3333, 0.6667, 0.51], ["N", 0.3333, 0.1667, 0.51], ["N", 0.5, 0.5, 0.51], ["N", 0.6667, 0.8333, 0.51], ["N", 0.5, 0.0, 0.51], ["N", 0.6667, 0.3333, 0.51], ["N", 0.8333, 0.6667, 0.51], ["N", 0.8333, 0.1667, 0.51], ["Ga", 0.0, 0.5, 0.4698], ["Ga", 0.1667, 0.8333, 0.4698], ["Ga", 0.0, 0.0, 0.4698], ["Ga", 0.1667, 0.3333, 0.4698], ["Ga", 0.3333, 0.6667, 0.4698], ["Ga", 0.3333, 0.1667, 0.4698], ["Ga", 0.5, 0.5, 0.4698], ["Ga", 0.6667, 0.8333, 0.4698], ["Ga", 0.5, 0.0, 0.4698], ["Ga", 0.6667, 0.3333, 0.4698], ["Ga", 0.8333, 0.6667, 0.4698], ["Ga", 0.8333, 0.1667, 0.4698], ["N", 0.1667, 0.6667, 0.4566], ["N", 0.3333, 1.0, 0.4566], ["N", 0.1667, 0.1667, 0.4566], ["N", 0.3333, 0.5, 0.4566], ["N", 0.5, 0.8333, 0.4566], ["N", 0.5, 0.3333, 0.4566], ["N", 0.6667, 0.6667, 0.4566], ["N", 0.8333, 1.0, 0.4566], ["N", 0.6667, 0.1667, 0.4566], ["N", 0.8333, 0.5, 0.4566], ["N", 0.0, 0.8333, 0.4566], ["N", 1.0, 0.3333, 0.4566], ["Ga", 0.1667, 0.6667, 0.4164], ["Ga", 0.3333, 1.0, 0.4164], ["Ga", 0.1667, 0.1667, 0.4164], ["Ga", 0.3333, 0.5, 0.4164], ["Ga", 0.5, 0.8333, 0.4164], ["Ga", 0.5, 0.3333, 0.4164], ["Ga", 0.6667, 0.6667, 0.4164], ["Ga", 0.8333, 1.0, 0.4164], ["Ga", 0.6667, 0.1667, 0.4164], ["Ga", 0.8333, 0.5, 0.4164], ["Ga", 0.0, 0.8333, 0.4164], ["Ga", 1.0, 0.3333, 0.4164], ["N", 0.0, 0.5, 0.4033], ["N", 0.1667, 0.8333, 0.4033], ["N", 0.0, 0.0, 0.4033], ["N", 0.1667, 0.3333, 0.4033], ["N", 0.3333, 0.6667, 0.4033], ["N", 0.3333, 0.1667, 0.4033], ["N", 0.5, 0.5, 0.4033], ["N", 0.6667, 0.8333, 0.4033], ["N", 0.5, 0.0, 0.4033], ["N", 0.6667, 0.3333, 0.4033], ["N", 0.8333, 0.6667, 0.4033], ["N", 0.8333, 0.1667, 0.4033], ["Ga", 0.0, 0.5, 0.363], ["Ga", 0.1667, 0.8333, 0.363], ["Ga", 0.0, 0.0, 0.363], ["Ga", 0.1667, 0.3333, 0.363], ["Ga", 0.3333, 0.6667, 0.363], ["Ga", 0.3333, 0.1667, 0.363], ["Ga", 0.5, 0.5, 0.363], ["Ga", 0.6667, 0.8333, 0.363], ["Ga", 0.5, 0.0, 0.363], ["Ga", 0.6667, 0.3333, 0.363], ["Ga", 0.8333, 0.6667, 0.363], ["Ga", 0.8333, 0.1667, 0.363], ["N", 0.1667, 0.6667, 0.3499], ["N", 0.3333, 1.0, 0.3499], ["N", 0.1667, 0.1667, 0.3499], ["N", 0.3333, 0.5, 0.3499], ["N", 0.5, 0.8333, 0.3499], ["N", 0.5, 0.3333, 0.3499], ["N", 0.6667, 0.6667, 0.3499], ["N", 0.8333, 1.0, 0.3499], ["N", 0.6667, 0.1667, 0.3499], ["N", 0.8333, 0.5, 0.3499], ["N", 0.0, 0.8333, 0.3499], ["N", 1.0, 0.3333, 0.3499], ["H", 0.3333, 1.0, 0.3289], ["H", 0.1667, 0.1667, 0.3289], ["H", 0.3333, 0.5, 0.3289], ["H", 0.5, 0.8333, 0.3289], ["H", 0.6667, 0.6667, 0.3289], ["H", 0.6667, 0.1667, 0.3289], ["H", 0.8333, 0.5, 0.3289], ["H", 0.0, 0.8333, 0.3289], ["H", 1.0, 0.3333, 0.3289], ["Ga", 0.9999, 0.5021, 0.9985], ["Ga", 0.1662, 0.8277, 0.9976], ["Ga", 0.9831, 0.9813, 0.0023], ["Ga", 0.171, 0.3309, 0.9999], ["Ga", 0.3353, 0.6649, 0.9995], ["Ga", 0.3293, 0.1624, 0.0004], ["Ga", 0.5048, 0.5036, 0.9985], ["Ga", 0.6869, 0.8328, 0.0009], ["Ga", 0.5028, 0.9951, 0.9992], ["Ga", 0.6654, 0.3354, 0.9996], ["Ga", 0.8396, 0.6868, 0.0006], ["Ga", 0.8297, 0.1627, 0.0021], ["N", 0.1678, 0.6633, 0.0126], ["N", 0.3358, 0.9963, 0.0121], ["N", 0.1584, 0.1576, 0.012], ["N", 0.3352, 0.4977, 0.0125], ["N", 0.5095, 0.8312, 0.0112], ["N", 0.4965, 0.3327, 0.0123], ["N", 0.6645, 0.6608, 0.0152], ["N", 0.8328, 0.004, 0.0162], ["N", 0.6647, 0.1673, 0.0128], ["N", 0.8336, 0.5072, 0.0108], ["N", 0.0118, 0.8332, 0.0159], ["N", 0.0014, 0.3333, 0.0118], ["Ga", 0.1665, 0.6667, 0.0528], ["Ga", 0.333, 0.9986, 0.0527], ["Ga", 0.1653, 0.1652, 0.0531], ["Ga", 0.3343, 0.5001, 0.053], ["Ga", 0.5017, 0.8332, 0.0526], ["Ga", 0.4997, 0.334, 0.0529], ["Ga", 0.666, 0.6654, 0.0543], ["Ga", 0.8331, 0.0003, 0.0551], ["Ga", 0.6657, 0.1665, 0.0533], ["Ga", 0.8338, 0.5016, 0.0524], ["Ga", 0.002, 0.8329, 0.0546], ["Ga", 0.0007, 0.3339, 0.0529], ["N", 0.0, 0.5, 0.0665], ["N", 0.1667, 0.8333, 0.0665], ["N", 0.0, 0.0, 0.0665], ["N", 0.1667, 0.3333, 0.0665], ["N", 0.3333, 0.6667, 0.0665], ["N", 0.3333, 0.1667, 0.0665], ["N", 0.5, 0.5, 0.0665], ["N", 0.6667, 0.8333, 0.0665], ["N", 0.5, 0.0, 0.0665], ["N", 0.6667, 0.3333, 0.0665], ["N", 0.8333, 0.6667, 0.0665], ["N", 0.8333, 0.1667, 0.0665], ["Ga", 0.0, 0.5, 0.1067], ["Ga", 0.1667, 0.8333, 0.1067], ["Ga", 0.0, 0.0, 0.1067], ["Ga", 0.1667, 0.3333, 0.1067], ["Ga", 0.3333, 0.6667, 0.1067], ["Ga", 0.3333, 0.1667, 0.1067], ["Ga", 0.5, 0.5, 0.1067], ["Ga", 0.6667, 0.8333, 0.1067], ["Ga", 0.5, 0.0, 0.1067], ["Ga", 0.6667, 0.3333, 0.1067], ["Ga", 0.8333, 0.6667, 0.1067], ["Ga", 0.8333, 0.1667, 0.1067], ["N", 0.1667, 0.6667, 0.1199], ["N", 0.3333, 1.0, 0.1199], ["N", 0.1667, 0.1667, 0.1199], ["N", 0.3333, 0.5, 0.1199], ["N", 0.5, 0.8333, 0.1199], ["N", 0.5, 0.3333, 0.1199], ["N", 0.6667, 0.6667, 0.1199], ["N", 0.8333, 1.0, 0.1199], ["N", 0.6667, 0.1667, 0.1199], ["N", 0.8333, 0.5, 0.1199], ["N", 0.0, 0.8333, 0.1199], ["N", 1.0, 0.3333, 0.1199], ["Ga", 0.1667, 0.6667, 0.1601], ["Ga", 0.3333, 1.0, 0.1601], ["Ga", 0.1667, 0.1667, 0.1601], ["Ga", 0.3333, 0.5, 0.1601], ["Ga", 0.5, 0.8333, 0.1601], ["Ga", 0.5, 0.3333, 0.1601], ["Ga", 0.6667, 0.6667, 0.1601], ["Ga", 0.8333, 1.0, 0.1601], ["Ga", 0.6667, 0.1667, 0.1601], ["Ga", 0.8333, 0.5, 0.1601], ["Ga", 0.0, 0.8333, 0.1601], ["Ga", 1.0, 0.3333, 0.1601], ["N", 0.0, 0.5, 0.1732], ["N", 0.1667, 0.8333, 0.1732], ["N", 0.0, 0.0, 0.1732], ["N", 0.1667, 0.3333, 0.1732], ["N", 0.3333, 0.6667, 0.1732], ["N", 0.3333, 0.1667, 0.1732], ["N", 0.5, 0.5, 0.1732], ["N", 0.6667, 0.8333, 0.1732], ["N", 0.5, 0.0, 0.1732], ["N", 0.6667, 0.3333, 0.1732], ["N", 0.8333, 0.6667, 0.1732], ["N", 0.8333, 0.1667, 0.1732], ["Ga", 0.0, 0.5, 0.2135], ["Ga", 0.1667, 0.8333, 0.2135], ["Ga", 0.0, 0.0, 0.2135], ["Ga", 0.1667, 0.3333, 0.2135], ["Ga", 0.3333, 0.6667, 0.2135], ["Ga", 0.3333, 0.1667, 0.2135], ["Ga", 0.5, 0.5, 0.2135], ["Ga", 0.6667, 0.8333, 0.2135], ["Ga", 0.5, 0.0, 0.2135], ["Ga", 0.6667, 0.3333, 0.2135], ["Ga", 0.8333, 0.6667, 0.2135], ["Ga", 0.8333, 0.1667, 0.2135], ["N", 0.1667, 0.6667, 0.2266], ["N", 0.3333, 1.0, 0.2266], ["N", 0.1667, 0.1667, 0.2266], ["N", 0.3333, 0.5, 0.2266], ["N", 0.5, 0.8333, 0.2266], ["N", 0.5, 0.3333, 0.2266], ["N", 0.6667, 0.6667, 0.2266], ["N", 0.8333, 1.0, 0.2266], ["N", 0.6667, 0.1667, 0.2266], ["N", 0.8333, 0.5, 0.2266], ["N", 0.0, 0.8333, 0.2266], ["N", 1.0, 0.3333, 0.2266], ["H", 0.3333, 1.0, 0.2476], ["H", 0.1667, 0.1667, 0.2476], ["H", 0.3333, 0.5, 0.2476], ["H", 0.5, 0.8333, 0.2476], ["H", 0.6667, 0.6667, 0.2476], ["H", 0.6667, 0.1667, 0.2476], ["H", 0.8333, 0.5, 0.2476], ["H", 0.0, 0.8333, 0.2476], ["H", 1.0, 0.3333, 0.2476], ["N", 0.0484, 0.8066, 0.674], ["O", 0.9309, 0.2861, 0.911], ["La", 0.7041, 0.1404, 0.8401], ["La", 0.4214, 0.3583, 0.6305], ["O", 0.3276, 0.6665, 0.9616], ["La", 0.985, 0.0443, 0.8718], ["O", 0.9222, 0.4069, 0.7293], ["O", 0.4523, 0.6814, 0.7334], ["N", 0.6382, 0.3487, 0.6194], ["O", 0.9896, 0.8851, 0.8411], ["O", 0.387, 0.244, 0.7587], ["Sc", 0.9705, 0.9111, 0.6962], ["O", 0.532, 0.5501, 0.9608], ["N", 0.8323, 0.7121, 0.6209], ["La", 0.2524, 0.6587, 0.6407], ["O", 0.18, 0.3356, 0.9605], ["O", 0.018, 0.4958, 0.6179], ["O", 0.3151, 0.1415, 0.6144], ["O", 0.2086, 0.0642, 0.7093], ["O", 0.1144, 0.2805, 0.8535], ["La", 0.4199, 0.4801, 0.766], ["La", 0.6932, 0.0342, 0.9248], ["O", 0.7495, 0.6061, 0.8276], ["La", 0.0904, 0.268, 0.8031], ["La", 0.9077, 0.5188, 0.818], ["O", 0.3372, 0.3438, 0.8136], ["N", 0.8321, 0.4138, 0.8611], ["O", 0.9838, 0.1049, 0.7196], ["La", 0.7793, 0.8913, 0.7431], ["N", 0.2791, 0.9773, 0.7964], ["La", 0.4748, 0.2266, 0.8021], ["O", 0.4161, 0.4844, 0.8789], ["O", 0.0366, 0.0796, 0.6656], ["O", 0.3169, 0.1569, 0.9619], ["O", 0.678, 0.0418, 0.733], ["La", 0.8521, 0.2023, 0.699], ["La", 0.2007, 0.8823, 0.8407], ["Sc", 0.169, 0.2242, 0.6957], ["O", 0.6452, 0.3154, 0.9616], ["Sc", 0.3179, 0.3113, 0.856], ["La", 0.3562, 0.5225, 0.9325], ["O", 0.9696, 0.8281, 0.7367], ["La", 0.4149, 0.8978, 0.7764], ["La", 0.8128, 0.5739, 0.7419], ["O", 0.1359, 0.644, 0.8404], ["N", 0.444, 0.9637, 0.86], ["La", 0.0864, 0.9293, 0.6328], ["Sc", 0.9953, 0.3031, 0.9497], ["La", 0.1225, 0.9831, 0.9388], ["La", 0.802, 0.4183, 0.9263], ["Sc", 0.4251, 0.1053, 0.8828], ["Sc", 0.2996, 0.8026, 0.9385], ["La", 0.7871, 0.2398, 0.7679], ["La", 0.4506, 0.2097, 0.7132], ["La", 0.8073, 0.8271, 0.8134], ["O", 0.6888, 0.6753, 0.7665], ["La", 0.4334, 0.7506, 0.8746], ["N", 0.1464, 0.8145, 0.9588], ["La", 0.522, 0.5698, 0.698], ["O", 0.8068, 0.2928, 0.659], ["O", 0.6854, 0.0107, 0.6681], ["O", 0.4062, 0.6787, 0.61], ["O", 0.2061, 0.4557, 0.7711], ["O", 0.9727, 0.4622, 0.9606], ["O", 0.2559, 0.7115, 0.6919], ["O", 0.6306, 0.4453, 0.7146], ["N", 0.5556, 0.8005, 0.9145], ["O", 0.4823, 0.6923, 0.6641], ["O", 0.3229, 0.9917, 0.9179], ["La", 0.0572, 0.4525, 0.8728], ["O", 0.7354, 0.4131, 0.7781], ["O", 0.5971, 0.1978, 0.9099], ["O", 0.9605, 0.0223, 0.7832], ["N", 0.592, 0.0953, 0.7959], ["O", 0.2322, 0.1059, 0.8735], ["O", 0.7663, 0.5863, 0.9094], ["O", 0.7714, 0.9703, 0.8459], ["O", 0.0946, 0.3541, 0.6817], ["O", 0.826, 0.1364, 0.9637], ["Sc", 0.4756, 0.1454, 0.9454], ["O", 0.4905, 0.2704, 0.8528], ["La", 0.6639, 0.4942, 0.8672], ["La", 0.0005, 0.24, 0.6362], ["N", 0.6638, 0.0042, 0.6034], ["O", 0.3036, 0.3943, 0.7216], ["O", 0.9692, 0.0447, 0.6112], ["O", 0.9027, 0.9621, 0.9145], ["La", 0.8483, 0.524, 0.6425], ["La", 0.7243, 0.7377, 0.9333], ["La", 0.5072, 0.8709, 0.7008], ["O", 0.4232, 0.0208, 0.6796], ["O", 0.3841, 0.3157, 0.6754], ["O", 0.4974, 0.9872, 0.9594], ["N", 0.7477, 0.8, 0.6963], ["La", 0.5927, 0.1248, 0.6403], ["O", 0.3341, 0.9332, 0.7362], ["Sc", 0.2273, 0.8809, 0.6969], ["O", 0.2092, 0.8167, 0.6149], ["La", 0.1762, 0.5147, 0.7233], ["La", 0.1564, 0.0156, 0.7592], ["La", 0.705, 0.8346, 0.6446], ["N", 0.8476, 0.8404, 0.9746], ["N", 0.9028, 0.3004, 0.8102], ["O", 0.242, 0.6414, 0.9045], ["O", 0.2096, 0.3566, 0.6145]]}, "structure_after_r2scan": {"lattice_angstrom": [[9.567, 5.524, 0.0], [-9.567, 5.524, 0.0], [0.0, 0.0, 48.669]], "sites_fractional": [["Ga", 0.9944, 0.4959, 0.5791], ["Ga", 0.1739, 0.8277, 0.5781], ["Ga", 0.996, 0.0082, 0.5749], ["Ga", 0.1685, 0.335, 0.5776], ["Ga", 0.3419, 0.6725, 0.5755], ["Ga", 0.3254, 0.1572, 0.5774], ["Ga", 0.5017, 0.5072, 0.5684], ["Ga", 0.6638, 0.8557, 0.5761], ["Ga", 0.5163, 0.003, 0.5749], ["Ga", 0.6602, 0.3401, 0.5817], ["Ga", 0.8329, 0.6777, 0.5828], ["Ga", 0.8103, 0.1488, 0.5758], ["N", 0.165, 0.6583, 0.564], ["N", 0.3397, 0.998, 0.5646], ["N", 0.1682, 0.1706, 0.5629], ["N", 0.3307, 0.5007, 0.5624], ["N", 0.4965, 0.834, 0.5598], ["N", 0.4936, 0.3337, 0.5643], ["N", 0.6677, 0.6796, 0.5651], ["N", 0.8326, 0.0008, 0.5599], ["N", 0.6651, 0.1821, 0.5621], ["N", 0.8309, 0.5068, 0.5664], ["N", 0.0064, 0.8391, 0.5659], ["N", 0.9917, 0.3249, 0.5663], ["Ga", 0.1659, 0.6653, 0.5238], ["Ga", 0.3343, 0.9991, 0.5239], ["Ga", 0.1671, 0.1675, 0.5233], ["Ga", 0.3308, 0.4998, 0.5222], ["Ga", 0.4998, 0.8335, 0.5214], ["Ga", 0.4998, 0.3307, 0.5233], ["Ga", 0.6708, 0.6718, 0.5234], ["Ga", 0.8336, 0.0003, 0.5215], ["Ga", 0.6667, 0.1694, 0.5229], ["Ga", 0.8325, 0.5007, 0.5255], ["Ga", 0.0009, 0.8335, 0.5248], ["Ga", 0.9981, 0.3319, 0.5246], ["N", 0.0, 0.5, 0.51], ["N", 0.1667, 0.8333, 0.51], ["N", 0.0, 0.0, 0.51], ["N", 0.1667, 0.3333, 0.51], ["N", 0.3333, 0.6667, 0.51], ["N", 0.3333, 0.1667, 0.51], ["N", 0.5, 0.5, 0.51], ["N", 0.6667, 0.8333, 0.51], ["N", 0.5, 0.0, 0.51], ["N", 0.6667, 0.3333, 0.51], ["N", 0.8333, 0.6667, 0.51], ["N", 0.8333, 0.1667, 0.51], ["Ga", 0.0, 0.5, 0.4698], ["Ga", 0.1667, 0.8333, 0.4698], ["Ga", 0.0, 0.0, 0.4698], ["Ga", 0.1667, 0.3333, 0.4698], ["Ga", 0.3333, 0.6667, 0.4698], ["Ga", 0.3333, 0.1667, 0.4698], ["Ga", 0.5, 0.5, 0.4698], ["Ga", 0.6667, 0.8333, 0.4698], ["Ga", 0.5, 0.0, 0.4698], ["Ga", 0.6667, 0.3333, 0.4698], ["Ga", 0.8333, 0.6667, 0.4698], ["Ga", 0.8333, 0.1667, 0.4698], ["N", 0.1667, 0.6667, 0.4566], ["N", 0.3333, 1.0, 0.4566], ["N", 0.1667, 0.1667, 0.4566], ["N", 0.3333, 0.5, 0.4566], ["N", 0.5, 0.8333, 0.4566], ["N", 0.5, 0.3333, 0.4566], ["N", 0.6667, 0.6667, 0.4566], ["N", 0.8333, 1.0, 0.4566], ["N", 0.6667, 0.1667, 0.4566], ["N", 0.8333, 0.5, 0.4566], ["N", 0.0, 0.8333, 0.4566], ["N", 1.0, 0.3333, 0.4566], ["Ga", 0.1667, 0.6667, 0.4164], ["Ga", 0.3333, 1.0, 0.4164], ["Ga", 0.1667, 0.1667, 0.4164], ["Ga", 0.3333, 0.5, 0.4164], ["Ga", 0.5, 0.8333, 0.4164], ["Ga", 0.5, 0.3333, 0.4164], ["Ga", 0.6667, 0.6667, 0.4164], ["Ga", 0.8333, 1.0, 0.4164], ["Ga", 0.6667, 0.1667, 0.4164], ["Ga", 0.8333, 0.5, 0.4164], ["Ga", 0.0, 0.8333, 0.4164], ["Ga", 1.0, 0.3333, 0.4164], ["N", 0.0, 0.5, 0.4033], ["N", 0.1667, 0.8333, 0.4033], ["N", 0.0, 0.0, 0.4033], ["N", 0.1667, 0.3333, 0.4033], ["N", 0.3333, 0.6667, 0.4033], ["N", 0.3333, 0.1667, 0.4033], ["N", 0.5, 0.5, 0.4033], ["N", 0.6667, 0.8333, 0.4033], ["N", 0.5, 0.0, 0.4033], ["N", 0.6667, 0.3333, 0.4033], ["N", 0.8333, 0.6667, 0.4033], ["N", 0.8333, 0.1667, 0.4033], ["Ga", 0.0, 0.5, 0.363], ["Ga", 0.1667, 0.8333, 0.363], ["Ga", 0.0, 0.0, 0.363], ["Ga", 0.1667, 0.3333, 0.363], ["Ga", 0.3333, 0.6667, 0.363], ["Ga", 0.3333, 0.1667, 0.363], ["Ga", 0.5, 0.5, 0.363], ["Ga", 0.6667, 0.8333, 0.363], ["Ga", 0.5, 0.0, 0.363], ["Ga", 0.6667, 0.3333, 0.363], ["Ga", 0.8333, 0.6667, 0.363], ["Ga", 0.8333, 0.1667, 0.363], ["N", 0.1667, 0.6667, 0.3499], ["N", 0.3333, 1.0, 0.3499], ["N", 0.1667, 0.1667, 0.3499], ["N", 0.3333, 0.5, 0.3499], ["N", 0.5, 0.8333, 0.3499], ["N", 0.5, 0.3333, 0.3499], ["N", 0.6667, 0.6667, 0.3499], ["N", 0.8333, 1.0, 0.3499], ["N", 0.6667, 0.1667, 0.3499], ["N", 0.8333, 0.5, 0.3499], ["N", 0.0, 0.8333, 0.3499], ["N", 1.0, 0.3333, 0.3499], ["H", 0.3333, 1.0, 0.3289], ["H", 0.1667, 0.1667, 0.3289], ["H", 0.3333, 0.5, 0.3289], ["H", 0.5, 0.8333, 0.3289], ["H", 0.6667, 0.6667, 0.3289], ["H", 0.6667, 0.1667, 0.3289], ["H", 0.8333, 0.5, 0.3289], ["H", 0.0, 0.8333, 0.3289], ["H", 1.0, 0.3333, 0.3289], ["Ga", 0.9994, 0.5028, 0.9978], ["Ga", 0.1655, 0.8294, 0.9979], ["Ga", 0.9811, 0.9806, 0.0021], ["Ga", 0.1717, 0.3318, 0.9995], ["Ga", 0.3342, 0.6656, 0.9996], ["Ga", 0.3312, 0.1638, 0.0006], ["Ga", 0.5049, 0.5051, 0.9985], ["Ga", 0.6853, 0.8322, 0.0009], ["Ga", 0.5023, 0.9955, 0.9993], ["Ga", 0.6657, 0.336, 0.9991], ["Ga", 0.8384, 0.6866, 0.0007], ["Ga", 0.8302, 0.1638, 0.0017], ["N", 0.1668, 0.6638, 0.0126], ["N", 0.3363, 0.9974, 0.0125], ["N", 0.1584, 0.1578, 0.0117], ["N", 0.3352, 0.4986, 0.0125], ["N", 0.5087, 0.8314, 0.0114], ["N", 0.498, 0.3344, 0.0123], ["N", 0.6639, 0.6609, 0.0156], ["N", 0.832, 0.0047, 0.0162], ["N", 0.6651, 0.1682, 0.0127], ["N", 0.8335, 0.5073, 0.0107], ["N", 0.0101, 0.8337, 0.016], ["N", 0.002, 0.3347, 0.0117], ["Ga", 0.1661, 0.6666, 0.0526], ["Ga", 0.333, 0.9987, 0.0527], ["Ga", 0.165, 0.1651, 0.0528], ["Ga", 0.3343, 0.5002, 0.0528], ["Ga", 0.5016, 0.8332, 0.0525], ["Ga", 0.5001, 0.3344, 0.0527], ["Ga", 0.6659, 0.6655, 0.0544], ["Ga", 0.8329, 0.0005, 0.055], ["Ga", 0.6658, 0.1666, 0.0531], ["Ga", 0.8337, 0.5018, 0.0522], ["Ga", 0.0018, 0.833, 0.0546], ["Ga", 0.0008, 0.3341, 0.0526], ["N", 0.0, 0.5, 0.0665], ["N", 0.1667, 0.8333, 0.0665], ["N", 0.0, 0.0, 0.0665], ["N", 0.1667, 0.3333, 0.0665], ["N", 0.3333, 0.6667, 0.0665], ["N", 0.3333, 0.1667, 0.0665], ["N", 0.5, 0.5, 0.0665], ["N", 0.6667, 0.8333, 0.0665], ["N", 0.5, 0.0, 0.0665], ["N", 0.6667, 0.3333, 0.0665], ["N", 0.8333, 0.6667, 0.0665], ["N", 0.8333, 0.1667, 0.0665], ["Ga", 0.0, 0.5, 0.1067], ["Ga", 0.1667, 0.8333, 0.1067], ["Ga", 0.0, 0.0, 0.1067], ["Ga", 0.1667, 0.3333, 0.1067], ["Ga", 0.3333, 0.6667, 0.1067], ["Ga", 0.3333, 0.1667, 0.1067], ["Ga", 0.5, 0.5, 0.1067], ["Ga", 0.6667, 0.8333, 0.1067], ["Ga", 0.5, 0.0, 0.1067], ["Ga", 0.6667, 0.3333, 0.1067], ["Ga", 0.8333, 0.6667, 0.1067], ["Ga", 0.8333, 0.1667, 0.1067], ["N", 0.1667, 0.6667, 0.1199], ["N", 0.3333, 1.0, 0.1199], ["N", 0.1667, 0.1667, 0.1199], ["N", 0.3333, 0.5, 0.1199], ["N", 0.5, 0.8333, 0.1199], ["N", 0.5, 0.3333, 0.1199], ["N", 0.6667, 0.6667, 0.1199], ["N", 0.8333, 1.0, 0.1199], ["N", 0.6667, 0.1667, 0.1199], ["N", 0.8333, 0.5, 0.1199], ["N", 0.0, 0.8333, 0.1199], ["N", 1.0, 0.3333, 0.1199], ["Ga", 0.1667, 0.6667, 0.1601], ["Ga", 0.3333, 1.0, 0.1601], ["Ga", 0.1667, 0.1667, 0.1601], ["Ga", 0.3333, 0.5, 0.1601], ["Ga", 0.5, 0.8333, 0.1601], ["Ga", 0.5, 0.3333, 0.1601], ["Ga", 0.6667, 0.6667, 0.1601], ["Ga", 0.8333, 1.0, 0.1601], ["Ga", 0.6667, 0.1667, 0.1601], ["Ga", 0.8333, 0.5, 0.1601], ["Ga", 0.0, 0.8333, 0.1601], ["Ga", 1.0, 0.3333, 0.1601], ["N", 0.0, 0.5, 0.1732], ["N", 0.1667, 0.8333, 0.1732], ["N", 0.0, 0.0, 0.1732], ["N", 0.1667, 0.3333, 0.1732], ["N", 0.3333, 0.6667, 0.1732], ["N", 0.3333, 0.1667, 0.1732], ["N", 0.5, 0.5, 0.1732], ["N", 0.6667, 0.8333, 0.1732], ["N", 0.5, 0.0, 0.1732], ["N", 0.6667, 0.3333, 0.1732], ["N", 0.8333, 0.6667, 0.1732], ["N", 0.8333, 0.1667, 0.1732], ["Ga", 0.0, 0.5, 0.2135], ["Ga", 0.1667, 0.8333, 0.2135], ["Ga", 0.0, 0.0, 0.2135], ["Ga", 0.1667, 0.3333, 0.2135], ["Ga", 0.3333, 0.6667, 0.2135], ["Ga", 0.3333, 0.1667, 0.2135], ["Ga", 0.5, 0.5, 0.2135], ["Ga", 0.6667, 0.8333, 0.2135], ["Ga", 0.5, 0.0, 0.2135], ["Ga", 0.6667, 0.3333, 0.2135], ["Ga", 0.8333, 0.6667, 0.2135], ["Ga", 0.8333, 0.1667, 0.2135], ["N", 0.1667, 0.6667, 0.2266], ["N", 0.3333, 1.0, 0.2266], ["N", 0.1667, 0.1667, 0.2266], ["N", 0.3333, 0.5, 0.2266], ["N", 0.5, 0.8333, 0.2266], ["N", 0.5, 0.3333, 0.2266], ["N", 0.6667, 0.6667, 0.2266], ["N", 0.8333, 1.0, 0.2266], ["N", 0.6667, 0.1667, 0.2266], ["N", 0.8333, 0.5, 0.2266], ["N", 0.0, 0.8333, 0.2266], ["N", 1.0, 0.3333, 0.2266], ["H", 0.3333, 1.0, 0.2476], ["H", 0.1667, 0.1667, 0.2476], ["H", 0.3333, 0.5, 0.2476], ["H", 0.5, 0.8333, 0.2476], ["H", 0.6667, 0.6667, 0.2476], ["H", 0.6667, 0.1667, 0.2476], ["H", 0.8333, 0.5, 0.2476], ["H", 0.0, 0.8333, 0.2476], ["H", 1.0, 0.3333, 0.2476], ["N", 0.0161, 0.7721, 0.675], ["O", 0.9455, 0.2872, 0.9095], ["La", 0.6913, 0.1561, 0.8444], ["La", 0.4056, 0.353, 0.634], ["O", 0.3222, 0.6686, 0.962], ["La", 0.0002, 0.1054, 0.8794], ["O", 0.895, 0.3607, 0.7295], ["O", 0.4135, 0.6541, 0.7357], ["N", 0.6255, 0.3365, 0.6202], ["O", 0.0202, 0.9869, 0.8419], ["O", 0.3652, 0.2106, 0.7586], ["Sc", 0.9398, 0.8789, 0.6975], ["O", 0.5334, 0.5558, 0.9612], ["N", 0.8254, 0.701, 0.6211], ["La", 0.2236, 0.6316, 0.639], ["O", 0.1822, 0.3385, 0.9604], ["O", 0.9987, 0.4857, 0.6179], ["O", 0.2944, 0.1334, 0.6149], ["O", 0.176, 0.0225, 0.7095], ["O", 0.1372, 0.3229, 0.8556], ["La", 0.3862, 0.4438, 0.7664], ["La", 0.697, 0.0305, 0.9242], ["O", 0.8093, 0.6634, 0.8287], ["La", 0.0775, 0.2502, 0.8066], ["La", 0.9047, 0.5066, 0.8146], ["O", 0.331, 0.3351, 0.8137], ["N", 0.8307, 0.422, 0.8602], ["O", 0.9627, 0.0657, 0.7225], ["La", 0.741, 0.8376, 0.7451], ["N", 0.2472, 0.9524, 0.7966], ["La", 0.4532, 0.1973, 0.8017], ["O", 0.4448, 0.5204, 0.8746], ["O", 0.9928, 0.0431, 0.6674], ["O", 0.3261, 0.1629, 0.9625], ["O", 0.6544, 0.0077, 0.7345], ["La", 0.8278, 0.153, 0.6995], ["La", 0.1746, 0.8758, 0.8408], ["Sc", 0.1464, 0.1912, 0.6963], ["O", 0.6475, 0.3166, 0.9611], ["Sc", 0.3315, 0.3337, 0.8565], ["La", 0.3622, 0.5367, 0.9321], ["O", 0.9328, 0.7871, 0.7388], ["La", 0.3822, 0.867, 0.7777], ["La", 0.7897, 0.5229, 0.7381], ["O", 0.1278, 0.6452, 0.8373], ["N", 0.4078, 0.9605, 0.8601], ["La", 0.0669, 0.9131, 0.634], ["Sc", 0.9991, 0.3072, 0.949], ["La", 0.1298, 0.9967, 0.9391], ["La", 0.798, 0.4109, 0.9244], ["Sc", 0.4143, 0.1142, 0.8833], ["Sc", 0.2981, 0.8087, 0.9386], ["La", 0.7707, 0.1984, 0.7704], ["La", 0.4257, 0.173, 0.7122], ["La", 0.8157, 0.8739, 0.8228], ["O", 0.6255, 0.5887, 0.7517], ["La", 0.4441, 0.7678, 0.8745], ["N", 0.147, 0.8227, 0.9595], ["La", 0.5102, 0.5369, 0.7015], ["O", 0.7953, 0.2557, 0.6579], ["O", 0.6393, 0.9661, 0.6683], ["O", 0.4021, 0.6974, 0.6115], ["O", 0.1659, 0.4189, 0.7718], ["O", 0.9713, 0.4631, 0.9599], ["O", 0.2387, 0.6807, 0.689], ["O", 0.625, 0.4024, 0.7051], ["N", 0.5567, 0.7984, 0.916], ["O", 0.4821, 0.5912, 0.6577], ["O", 0.323, 0.9946, 0.9187], ["La", 0.066, 0.4774, 0.8721], ["O", 0.7239, 0.3837, 0.7786], ["O", 0.5977, 0.1914, 0.9088], ["O", 0.922, 0.0013, 0.784], ["N", 0.5695, 0.0636, 0.7972], ["O", 0.2441, 0.1571, 0.8835], ["O", 0.7661, 0.5821, 0.9083], ["O", 0.7551, 0.9916, 0.8592], ["O", 0.0706, 0.3184, 0.6832], ["O", 0.8309, 0.1418, 0.9635], ["Sc", 0.4788, 0.1448, 0.945], ["O", 0.4951, 0.2795, 0.8532], ["La", 0.6779, 0.5147, 0.8643], ["La", 0.9816, 0.2208, 0.637], ["N", 0.6645, 0.0051, 0.6032], ["O", 0.275, 0.3585, 0.7227], ["O", 0.9685, 0.0391, 0.6109], ["O", 0.9042, 0.9696, 0.9178], ["La", 0.8275, 0.5066, 0.6445], ["La", 0.7307, 0.7385, 0.9332], ["La", 0.478, 0.8439, 0.7043], ["O", 0.3953, 0.994, 0.6799], ["O", 0.3431, 0.2674, 0.6766], ["O", 0.4958, 0.9867, 0.9601], ["N", 0.7149, 0.7785, 0.6979], ["La", 0.5766, 0.1031, 0.6408], ["O", 0.3095, 0.895, 0.7353], ["Sc", 0.1998, 0.8471, 0.6962], ["O", 0.1899, 0.8051, 0.6155], ["La", 0.1495, 0.4791, 0.7232], ["La", 0.1214, 0.9897, 0.7587], ["La", 0.6771, 0.7983, 0.6454], ["N", 0.8436, 0.838, 0.9752], ["N", 0.8859, 0.2762, 0.8136], ["O", 0.248, 0.6531, 0.9043], ["O", 0.1981, 0.3637, 0.6157]]}, "definitions": "The barrier for holes is the channel's valence edge less the insulator's, and that for electrons is the insulator's conduction edge less the channel's. By our own rule, the glass's valence edge passes over one filled level for every 20 anions, which in oxides usually puts it 0.2 to 0.7 eV under the highest, and with nitrogen can put it further. Its conduction edge passes over up to as many empty levels that are spread over fewer than ten atoms.", "run_times": ["r²SCAN and HSE06 on the channel's crystal (4 atoms): 11 s on 16 vCPUs (Intel Xeon).", "melt, quench and vibrations of the glass with PET-MAD, 6 runs (95 atoms): 1,102 to 1,860 s each on 4 vCPUs (AMD EPYC, Intel Xeon).", "r²SCAN relaxation of the glass in the DFT code, 6 runs (95 atoms): 189 to 682 s each on 16 vCPUs (AMD EPYC, Intel Xeon).", "levels of the glass in the DFT code, once with HSE06 and twice with dielectric-dependent PBE0, 6 runs (95 atoms): 305 to 1,745 s each on 16 vCPUs (AMD EPYC, Intel Xeon).", "melt and quench of the insulator on the channel with PET-MAD, 10 runs (273 atoms): 618 to 2,883 s each on 16 vCPUs (AMD EPYC, Intel Xeon).", "r²SCAN relaxation of the stack in the DFT code, 10 runs (363 atoms): 560 to 1,389 s each on 16 vCPUs (AMD EPYC, Intel Xeon)."]}